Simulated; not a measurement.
{"formula": "CaAu7In2Si2", "space_group": "C2/m", "property": "plasma frequency and Fermi velocity", "method": {"name": "r²SCAN", "program": "The DFT code and BoltzTraP2 26.3.1", "known_error": "In our tests on 28 metals, its plasma frequencies missed the measured ones by 13% in the median and were mostly too high, most of all in the magnets Fe and FeSn, at 1.7 and 2.6 times the measured."}, "notes": ["BoltzTraP2 interpolated the bands from 638 irreducible k-points. The sums over the Fermi surface are at 300 K, without spin–orbit coupling. The plasma frequency is Drude's, unscreened. All electrons are taken to have one mean free path λ, which isn't calculated. Correlations that make electrons heavier are left out."], "values": {"plasma_frequency_eV": 4.45, "rms_fermi_velocity_1e5_m_per_s": 6.7, "resistivity_times_mean_free_path_1e-16_ohm_m2": 17.9, "lowest_plasma_frequency_eV": 3.76, "highest_plasma_frequency_eV": 5.22, "resistivity_times_mean_free_path_along_best_axis_1e-16_ohm_m2": 13.9, "resistivity_times_mean_free_path_along_worst_axis_1e-16_ohm_m2": 23.4}, "structure": {"cell": {"a": 6.723, "b": 7.018, "c": 11.064, "beta": 101.95}, "sites": [["Ca", "2a", 0, 0, 0], ["Au", "2b", 0, 0.5, 0], ["Au", "4i", 0.3693, 0, 0.5843], ["Au", "8j", 0.1053, 0.2955, 0.7974], ["In", "4i", 0.1387, 0, 0.3579], ["Si", "4i", 0.2763, 0, 0.7886]], "relaxed_in": "r²SCAN", "starting_structure": "a calculated one from the Alexandria database"}, "ground_state": {"method": "r²SCAN", "program": "dft", "energy_above_hull_meV_per_atom": 95, "magnetic_order": "none"}, "notes_on_the_results": {"notes": ["The plasma frequency is 5.22 eV at 2° from the normal to the bc plane, 4.24 along b and 3.76 at 2° from c, with a root mean square of 4.45. On their own k-mesh, these sums have 0.36 states per eV and atom at the Fermi level.", "The resistivity times λ is 13.9 × 10⁻¹⁶ Ω m² at 2° from the normal to the bc plane, 18.9 along b and 23.4 at 2° from c, with a harmonic mean of 17.9."]}, "run_times": {"this_property": ["r²SCAN single point with band energies, 5 runs (12 atoms, 192 k-points): from 18 s (bands at 267 k-points) to 58 s (bands at 638 k-points) on 16 vCPUs (Intel Xeon), summing to 2.8 min.", "BoltzTraP2, band interpolation and Boltzmann transport, 3 runs (12 atoms, 5 bands): from 5 s (113 irreducible k-points) to 7 s (638 irreducible k-points) on 4 vCPUs (AMD EPYC), summing to 19 s.", "Together these used 47 vCPU-minutes."]}}